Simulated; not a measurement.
{"formula": "Zr3TlIn2", "space_group": "P4/mmm", "property": "Bader charges", "method": {"name": "r²SCAN, with Bader's analysis of the density", "program": "our DFT code", "known_error": "In our tests on over 100 crystals, our DFT code's and VASP's mean charges of an element differed by 0.01 e in the median, and by about 0.3 e at most, in perchlorates, where our DFT code's match a calculation with all the electrons."}, "notes": ["Sites are numbered by element in the order of the structure's list, and are given only where an element's atoms differ by 0.05 e or more.", "A Bader charge is not an oxidation state: in a salt it's usually smaller, and in an alloy it also counts how the atoms share the space.", "Our own script averages the atoms' charges, and gives any maximum of the density on a bond between two like atoms of a non-metal or metalloid to those atoms.", "Electrons between the atoms, as in an electride, count as an atom's unless the density has a maximum there.", "The values leave out spin–orbit coupling."], "values": {"mean_charges_e": {"Zr": 0.91, "Tl": -0.96, "In": -0.88}, "charges_of_unlike_sites_e": {"Zr1": 0.87, "Zr2": 0.93}, "mean_basin_volumes_Å3": {"Zr": 18.3, "Tl": 26.8, "In": 25.5}}, "structure": {"cell": {"a": 3.166, "c": 13.258}, "sites": [["Zr", "1a", 0, 0, 0], ["Zr", "2g", 0, 0, 0.3304], ["Tl", "1d", 0.5, 0.5, 0.5], ["In", "2h", 0.5, 0.5, 0.1659]], "relaxed_in": "r²SCAN", "starting_structure": "a calculated one from the Alexandria database"}, "ground_state": {"method": "r²SCAN", "program": "our DFT code", "energy_above_hull_meV_per_atom": 1, "magnetic_order": "none"}, "run_times": {"this_property": ["Our DFT code, r²SCAN single point with Bader charges (6 atoms, 676 k-points): 22 s on 4 vCPUs (Intel Xeon)."]}}